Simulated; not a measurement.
{"formula": "Rb4UBr7", "space_group": "C2/m", "property": "magnetic ground state among collinear orders", "method": {"name": "r²SCAN+U (U = 1 eV on uranium)", "program": "dft", "known_error": "On oxides and halides of Ce and uranium we have tested it on only two measured magnets, which are too few to give its error."}, "notes": ["The moments are spins alone, and a site's is that within a sphere whose radius is about 0.4 of its atom's shortest bond.", "The values with spin–orbit coupling rest on a further run, with no atom moved and the spins started along c. All the others leave it out. A small change in an actinide's spin doesn't show that the coupling matters little.", "The moments on uranium are the spins alone, without the orbital moment, which opposes the spin and is usually as large or larger. The real moments on uranium, and their order, may be quite different, or they may vanish.", "In our tests on UO₂, CeO₂ and CeF₃, the gap in r²SCAN+U was about 1 to 3 eV too narrow (against the measured gaps in Chen and Kaltsoyannis, J. Phys. Chem. C 126, 11426, 2022; Lukens et al., Chemical Science, 2023; and Itoh et al., Journal of Luminescence, 2009).", "With spin–orbit coupling a gap in r²SCAN+U is usually too narrow, so it needn't be nearer the real one than the gap without."], "caution": "Some of these results are doubtful; see the notes after them.", "structure": {"cell": {"a": 25.148, "b": 5.792, "c": 7.563, "beta": 106.22}, "sites": [["Rb", "4i", 0.2888, 0, 0.7854], ["Rb", "4i", 0.4142, 0, 0.3496], ["U", "2a", 0, 0, 0], ["Br", "2b", 0, 0.5, 0], ["Br", "4i", 0.0587, 0, 0.385], ["Br", "4i", 0.1087, 0, 0.9328], ["Br", "4i", 0.2813, 0, 0.2941]], "relaxed_in": "r²SCAN+U (U = 1 eV on uranium)", "starting_structure": "a calculated one from the Alexandria database"}, "values": {"magnetic_order": "ferromagnetic", "kind_of_order_is_decided_in_this_method": false, "net_moment_μB_per_formula_unit": 3.0, "magnetisation_T": 0.066, "site_moments_μB": {"U": 2.76}, "with_spin_orbit": {"sizes_of_spin_moments_μB": {"U": 2.65}, "net_spin_moment_μB_per_formula_unit": 2.9}, "without_it_on_the_same_k_points": {"sizes_of_spin_moments_μB": {"U": 2.76}, "net_spin_moment_μB_per_formula_unit": 3.0}, "list_of_orders": [{"order": "parallel spins", "energy_meV_per_magnetic_atom": 0}, {"order": "spins opposed in none of the U–U pairs at 5.79 Å, all at 7.56 Å and none at 12.90 Å", "energy_meV_per_magnetic_atom": 0.0}, {"order": "spins opposed in none of the U–U pairs at 5.79 Å, all at 7.56 Å and all at 12.90 Å", "energy_meV_per_magnetic_atom": 0.0}, {"order": "spins opposed in none of the U–U pairs at 5.79 Å, none at 7.56 Å and all at 12.90 Å", "energy_meV_per_magnetic_atom": 0.1}, {"order": "spins opposed in all of the U–U pairs at 5.79 Å, all at 7.56 Å and half at 12.90 Å", "energy_meV_per_magnetic_atom": 0.6}]}, "ground_state": {"method": "r²SCAN+U", "program": "dft", "energy_above_hull_meV_per_atom": 99}, "notes_on_the_results": {"notes": ["By their coarse meshes of k-points, the list's energies can be several meV off.", "The lowest orders that were compared lie within 1 meV per magnetic atom of each other, so in this method the crystal would order only below about 10 K, if at all, unless other pairs of spins couple more strongly.", "The magnetic order is undecided, since the lowest states are too close to rank with confidence. One of them has opposed spins and no net moment, and the values are for another. The pairs that Br bridges at over 140° are U–Br–U at 5.79 Å (180°).", "This is the lowest state found from seven collinear starts. The list's distances and energies, per U, are from rougher runs with fewer k-points, on the structure relaxed from parallel spins. With the full k-points, and relaxed only where that promised a gain, the best other state lies within 0.1 meV per U of it. In the rougher runs, an opposed order at +0.6 meV per U has a gap in r²SCAN+U that is 0.31 eV wider than parallel spins'. The list leaves out further states, from +0.6 up.", "The electrons with a U may settle in several states, and this is the lowest that a search found in this cell. A run that starts from free atoms' orbitals, with high parallel spins, ends instead in another insulating state. That lies 11 meV per atom above the lowest state that a search of the orbitals finds, with both on a starting guess that a learned potential had relaxed and DFT hadn't."]}}